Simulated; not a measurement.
{"material": "amorphous SiO₂/largely crystalline HfO₂ with an oxide layer of 50% Li and 50% Ti", "family": "dipole layers between amorphous silica and largely crystalline hafnia", "design": {"dopant": "Li", "codopant": "Ti", "share": 50}, "added_cations_1e14_per_cm2": {"Li": 3.63, "Ti": 3.63}, "method": "Learned potentials made this structure. NEP89 quenched the two films, and PET-MAD relaxed them, and then, with every mass set to 25 u, melted the middle of the stack at 5000 K, held it at 3200 K for 4.5 ps, cooled it to 1400 K in 9 ps and then to 100 K, and relaxed it. r²SCAN at 500 eV (PAW, Γ point, dipole correction) then relaxed it for up to 12 steps, towards 0.12 eV/Å. Atoms tagged 0 stayed where the potentials put them, and those tagged 2 moved as one body. The undoped stacks' and crystalline oxides' values were calculated beforehand in the DFT code, with the same PAW files. A threshold shift is the vacuum step of a blank, which is the same stack with a layer of HfO₂, less this stack's.", "check_against_measurements": "This method missed its check: for six elements, differences between mean shifts were 0.32 V off, where 0.25 was allowed and predicting no change gives 0.44. That supports a large change's direction, and not its size. The other quantities are unchecked. No measured shift was compared for Li. Measured with Ti alone, in other stacks: about +0.25 V for 1 nm of its oxide (Maeng et al., Applied Physics Letters 96, 082905, 2010).", "limits": "There is no silicon channel, gate metal or fixed charge, and the layer was put at the interface by hand. The potentials have no explicit long-range electrostatics. PET-MAD's energies favour large dipoles more than r²SCAN's do, so it probably exaggerates differences between layers. The slab's free faces can set its gap. The melt's height is fixed by an assumed volume for each oxide, which the added thickness mostly repeats.", "note": "This is one small glass. Its step scatters from glass to glass by 0.6 to 1.2 V, depending on the layer, so only the mean of many is a prediction. A state's shares are as the DFT code divides it among the atoms, and another division would give other shares.", "zero_of_the_shifts": "The blank only adds HfO₂ to HfO₂, which should shift nothing, yet its vacuum step lies 0.26 ± 0.05 V from that of the stack with no layer, for an unknown cause. So the zero of these shifts is unsure by about that much, and those from the blank were mostly more negative than the measured ones.", "threshold_shift_of_all_cells_V": {"mean": -0.652, "standard_error": 0.075, "cells": 128, "mean_from_the_stack_with_no_layer": -0.387}, "r2SCAN": {"vacuum_step_hafnia_less_silica_eV": -1.461, "slab_gap_eV": 3.483, "highest_filled_state_shares": {"O": 0.95, "Si": 0.0, "Hf": 0.05, "Ti": 0.0, "Li": 0.0}, "lowest_empty_state_shares": {"O": 0.21, "Si": 0.0, "Hf": 0.06, "Ti": 0.72, "Li": 0.0}, "threshold_shift_V": -0.538, "largest_force_left_eV_per_angstrom": 0.285, "dopants": {"Li": {"effective_coordination_number": 3.42, "oxygen_bond_angstrom": 2.026, "share_of_its_oxygens_on_Si": 0.07, "share_of_its_oxygens_on_Hf": 0.93}, "Ti": {"effective_coordination_number": 4.59, "oxygen_bond_angstrom": 1.877, "share_of_its_oxygens_on_Si": 0.19, "share_of_its_oxygens_on_Hf": 0.75}}, "Si_O_Si_bridges": 45, "oxygens_on_one_Si": 6, "O_O_bonds": 0}, "HSE06_on_that_structure": {"vacuum_step_hafnia_less_silica_eV": -1.577, "slab_gap_eV": 4.782}, "structure_from_the_learned_potentials": {"cell_angstrom": [10.5, 10.5, 28.0], "elements": "O O O O Si O O Si O O O Si O O Si O O Si O O O O O O O O O O Si O Si O Si O O Si O Si O O O O Si O Si O O Si O O Si Si Si O O Si O O O O O Si Si O Si Si O Si Si Si O O O O O O O O O O O Hf Hf O Hf Hf O O O O O O O O O O O O O Hf O Hf O Hf O O O Hf O O O O Hf O O O O O Hf O Hf O Hf Hf Hf Hf Hf Hf Hf Hf O O O Hf Hf O O Hf O O O Hf O Hf Ti Li Li Li Ti Ti O O O O O Ti O O Li O O O", "tags": "101111010100111100110011010010011000100010010101010101110000000101001001112111112221212111222121222222121211122211112212112111112122122222221112111111111111111111", "positions_angstrom": [[1.123, 1.791, 9.89], [8.316, 8.392, 5.292], [0.868, 3.245, 14.896], [0.913, 10.467, 11.796], [0.609, 1.512, 11.419], [8.689, 4.4, 11.987], [6.318, 6.711, 5.113], [1.756, 2.166, 14.063], [1.421, 1.264, 5.367], [7.131, 2.728, 10.758], [6.534, 1.057, 5.792], [5.37, 5.598, 5.805], [4.828, 9.078, 10.058], [4.424, 5.044, 9.337], [8.989, 8.482, 11.246], [9.512, 1.811, 11.492], [9.181, 1.003, 5.433], [1.27, 0.757, 8.664], [6.868, 1.238, 16.271], [7.739, 4.32, 16.078], [0.269, 9.429, 5.568], [5.67, 9.144, 5.6], [8.368, 7.156, 12.088], [3.231, 7.363, 9.031], [2.613, 5.385, 7.408], [6.67, 5.582, 10.76], [7.86, 4.992, 7.969], [8.038, 2.604, 7.15], [5.08, 5.304, 10.788], [3.978, 0.631, 5.568], [2.709, 4.539, 6.024], [9.122, 6.069, 9.988], [3.795, 7.922, 10.456], [3.137, 3.019, 6.321], [5.168, 0.045, 7.865], [8.206, 8.943, 8.192], [1.342, 9.769, 9.314], [0.126, 0.5, 5.95], [1.202, 4.577, 5.431], [2.591, 0.856, 7.737], [1.337, 2.415, 12.494], [9.595, 8.329, 7.613], [6.825, 8.054, 5.874], [4.447, 6.72, 11.31], [2.78, 1.459, 6.236], [6.824, 0.235, 10.032], [8.992, 4.563, 5.63], [8.166, 5.768, 11.277], [10.44, 6.802, 5.639], [4.754, 1.269, 10.379], [10.389, 5.257, 6.112], [1.232, 9.216, 10.824], [3.793, 6.082, 8.248], [0.05, 8.149, 10.958], [9.378, 3.55, 9.602], [6.283, 1.392, 11.062], [3.939, 5.173, 5.136], [8.042, 10.459, 7.626], [7.034, 8.044, 7.503], [0.086, 0.824, 7.563], [4.993, 6.322, 7.205], [9.786, 8.22, 5.998], [7.77, 4.099, 6.619], [8.286, 8.744, 9.809], [9.235, 4.966, 8.838], [5.305, 10.487, 9.461], [6.305, 4.276, 5.961], [5.329, 0.082, 6.242], [8.684, 3.086, 10.984], [7.97, 1.132, 6.514], [10.423, 5.112, 7.746], [2.593, 8.533, 11.331], [9.511, 0.555, 19.192], [9.576, 2.159, 17.071], [5.646, 7.198, 22.833], [3.658, 7.12, 19.29], [1.855, 8.559, 17.554], [7.352, 9.826, 14.712], [4.159, 0.216, 19.257], [6.014, 2.884, 14.464], [8.409, 1.946, 21.071], [1.689, 8.943, 22.459], [4.275, 0.195, 21.36], [7.864, 8.037, 16.755], [9.523, 3.697, 21.36], [2.762, 5.371, 18.779], [5.687, 5.441, 20.877], [7.939, 6.505, 14.629], [6.381, 1.056, 12.628], [5.563, 8.144, 18.048], [8.088, 7.193, 22.885], [2.837, 0.194, 22.884], [3.16, 5.445, 21.072], [10.454, 8.156, 15.08], [0.396, 7.196, 22.831], [4.275, 3.926, 19.23], [5.646, 3.694, 22.835], [0.439, 8.943, 20.874], [2.837, 3.694, 22.887], [1.688, 5.444, 22.459], [8.088, 0.194, 22.883], [6.941, 8.943, 22.46], [10.152, 5.367, 16.502], [1.689, 1.942, 22.459], [1.85, 3.468, 18.769], [0.437, 5.445, 20.873], [6.75, 2.921, 18.338], [3.686, 8.979, 18.327], [9.347, 7.406, 19.264], [3.16, 1.946, 21.071], [8.411, 8.944, 21.07], [8.408, 5.445, 21.069], [7.444, 8.098, 18.778], [8.88, 9.428, 12.538], [2.686, 7.498, 15.027], [8.691, 2.172, 14.283], [8.088, 3.696, 22.887], [5.687, 1.936, 20.877], [8.667, 8.302, 14.255], [0.436, 1.935, 20.875], [1.236, 7.079, 16.365], [7.55, 6.006, 18.185], [6.94, 1.942, 22.461], [6.187, 9.415, 16.4], [3.504, 2.076, 18.629], [9.596, 5.51, 18.45], [0.397, 2.014, 18.719], [9.556, 3.512, 15.589], [4.274, 3.696, 21.363], [7.93, 1.382, 18.116], [2.837, 7.194, 22.885], [5.688, 8.942, 20.877], [0.98, 6.307, 18.415], [9.525, 0.195, 21.358], [6.94, 5.444, 22.461], [3.16, 8.944, 21.07], [0.397, 3.696, 22.829], [4.275, 7.196, 21.36], [5.647, 0.195, 22.833], [0.396, 0.195, 22.831], [4.274, 9.844, 16.581], [5.928, 3.265, 16.522], [2.9, 5.77, 16.809], [9.525, 7.195, 21.358], [4.635, 3.673, 13.478], [2.976, 0.696, 16.089], [0.642, 8.295, 19.066], [6.253, 4.692, 19.169], [7.199, 1.274, 14.29], [7.092, 6.21, 16.209], [1.755, 0.694, 14.649], [3.307, 2.684, 14.03], [9.58, 3.672, 19.227], [4.316, 5.32, 14.056], [4.779, 4.014, 11.701], [4.134, 6.442, 15.448], [7.181, 10.044, 18.211], [1.911, 0.987, 18.027], [1.492, 9.387, 14.353], [5.431, 5.235, 16.511], [5.632, 7.549, 15.489], [4.189, 2.312, 16.842]]}, "structure_after_r2SCAN": {"cell_angstrom": [10.5, 10.5, 28.0], "elements": "O O O O Si O O Si O O O Si O O Si O O Si O O O O O O O O O O Si O Si O Si O O Si O Si O O O O Si O Si O O Si O O Si Si Si O O Si O O O O O Si Si O Si Si O Si Si Si O O O O O O O O O O O Hf Hf O Hf Hf O O O O O O O O O O O O O Hf O Hf O Hf O O O Hf O O O O Hf O O O O O Hf O Hf O Hf Hf Hf Hf Hf Hf Hf Hf O O O Hf Hf O O Hf O O O Hf O Hf Ti Li Li Li Ti Ti O O O O O Ti O O Li O O O", "tags": "101111010100111100110011010010011000100010010101010101110000000101001001112111112221212111222121222222121211122211112212112111112122122222221112111111111111111111", "positions_angstrom": [[1.128, 1.838, 9.866], [8.316, 8.392, 5.292], [0.116, 4.108, 14.564], [1.032, 10.686, 11.917], [0.59, 1.688, 11.4], [8.626, 4.483, 11.911], [6.318, 6.711, 5.113], [1.197, 3.02, 14.005], [1.421, 1.264, 5.367], [7.128, 2.797, 10.597], [6.534, 1.057, 5.792], [5.37, 5.598, 5.805], [4.181, 9.561, 10.053], [4.349, 5.109, 9.401], [8.665, 8.64, 11.358], [9.46, 1.838, 11.489], [9.181, 1.003, 5.433], [1.27, 0.757, 8.664], [6.284, 2.235, 16.368], [7.159, 5.285, 16.035], [0.269, 9.429, 5.568], [5.67, 9.144, 5.6], [8.143, 7.22, 11.988], [3.22, 7.43, 8.925], [2.613, 5.385, 7.408], [6.66, 5.585, 10.6], [7.86, 4.992, 7.969], [8.038, 2.604, 7.15], [5.07, 5.576, 10.758], [3.978, 0.631, 5.568], [2.709, 4.539, 6.024], [9.15, 6.128, 9.932], [3.593, 8.107, 10.352], [3.137, 3.019, 6.321], [5.168, 0.045, 7.865], [8.206, 8.943, 8.192], [1.207, 9.82, 9.42], [0.126, 0.5, 5.95], [1.202, 4.577, 5.431], [2.591, 0.856, 7.737], [1.138, 2.829, 12.366], [9.595, 8.329, 7.613], [6.825, 8.054, 5.874], [4.617, 7.108, 11.118], [2.78, 1.459, 6.236], [6.484, 0.254, 10.356], [8.992, 4.563, 5.63], [8.132, 5.854, 11.173], [10.44, 6.802, 5.639], [4.658, 1.716, 10.101], [10.389, 5.257, 6.112], [1.083, 9.341, 10.963], [3.793, 6.082, 8.248], [-0.229, 8.501, 11.258], [9.418, 3.567, 9.605], [6.042, 1.701, 11.043], [3.939, 5.173, 5.136], [8.042, 10.459, 7.626], [7.034, 8.044, 7.503], [0.086, 0.824, 7.563], [4.993, 6.322, 7.205], [9.786, 8.22, 5.998], [7.77, 4.099, 6.619], [8.169, 8.862, 9.813], [9.235, 4.966, 8.838], [5.09, 10.735, 9.462], [6.305, 4.276, 5.961], [5.329, 0.082, 6.242], [8.653, 3.135, 10.959], [7.97, 1.132, 6.514], [10.423, 5.112, 7.746], [2.316, 8.368, 11.31], [8.926, 1.694, 19.327], [9.041, 3.248, 17.16], [5.046, 8.336, 22.972], [3.109, 8.238, 19.427], [1.383, 9.675, 17.679], [6.834, 10.838, 14.799], [3.579, 1.344, 19.386], [5.354, 3.772, 14.559], [7.809, 3.084, 21.21], [1.089, 10.081, 22.598], [3.675, 1.332, 21.499], [7.351, 9.059, 16.776], [8.922, 4.834, 21.499], [2.237, 6.485, 18.91], [5.087, 6.579, 21.016], [7.464, 7.503, 14.708], [5.906, 1.783, 12.646], [5.038, 9.199, 18.138], [7.488, 8.33, 23.025], [2.236, 1.332, 23.023], [2.56, 6.582, 21.211], [10.0, 9.19, 15.279], [-0.205, 8.334, 22.97], [3.72, 5.05, 19.359], [5.046, 4.832, 22.974], [-0.162, 10.08, 21.014], [2.236, 4.832, 23.026], [1.088, 6.582, 22.598], [7.487, 1.331, 23.023], [6.341, 10.081, 22.6], [9.637, 6.279, 16.621], [1.089, 3.08, 22.599], [1.277, 4.607, 18.936], [-0.163, 6.582, 21.012], [6.192, 3.949, 18.409], [3.198, 10.082, 18.469], [8.799, 8.486, 19.379], [2.559, 3.083, 21.21], [7.811, 10.081, 21.21], [7.808, 6.583, 21.208], [6.946, 9.122, 18.793], [8.319, 9.635, 12.583], [2.208, 8.566, 15.114], [8.054, 3.098, 14.385], [7.487, 4.833, 23.026], [5.087, 3.074, 21.017], [8.171, 9.296, 14.547], [-0.164, 3.073, 21.014], [0.796, 8.192, 16.496], [7.056, 7.031, 18.203], [6.339, 3.08, 22.601], [5.639, 10.459, 16.474], [2.919, 3.202, 18.771], [9.102, 6.583, 18.549], [-0.185, 3.153, 18.864], [9.01, 4.517, 15.606], [3.674, 4.833, 21.503], [7.391, 2.424, 18.162], [2.236, 8.331, 23.024], [5.087, 10.08, 21.016], [0.457, 7.417, 18.504], [8.925, 1.333, 21.497], [6.339, 6.582, 22.601], [2.559, 10.082, 21.209], [-0.204, 4.834, 22.968], [3.674, 8.334, 21.5], [5.047, 1.333, 22.972], [-0.205, 1.332, 22.97], [3.756, 10.943, 16.713], [5.362, 4.243, 16.595], [2.428, 6.852, 16.931], [8.925, 8.332, 21.497], [4.052, 4.65, 13.586], [2.275, 1.704, 16.301], [0.101, 9.427, 19.204], [5.672, 5.721, 19.289], [6.571, 2.233, 14.335], [6.567, 7.169, 16.26], [1.222, 1.626, 14.759], [2.626, 3.806, 14.155], [8.996, 4.786, 19.359], [3.834, 6.372, 14.056], [4.596, 4.524, 11.882], [3.631, 7.456, 15.497], [6.715, 11.054, 18.248], [1.322, 2.127, 18.164], [1.112, 10.313, 14.322], [4.905, 6.234, 16.568], [5.114, 8.563, 15.57], [3.592, 3.418, 16.98]]}, "run_times": ["melt and quench of 2 cells with the learned potential PET-MAD, 64 runs (162 atoms): 2,114 to 5,623 s each on 4 vCPUs (AMD EPYC, Intel Xeon).", "r²SCAN relaxation, 128 runs (162 atoms): 72 to 1,006 s each on 16 vCPUs (AMD EPYC, Intel Xeon).", "HSE06 single point, 4 runs (162 atoms): 407 to 1,090 s each on 16 vCPUs (AMD EPYC, Intel Xeon)."]}